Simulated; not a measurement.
{"formula": "Na3P3O6N3H3·H2O", "space_group": "C2", "property": "elastic stiffness", "method": {"name": "r²SCAN, from the stresses under strains of about 1% with the atoms relaxed, at 0 K", "program": "dft", "known_error": "In our tests of r²SCAN on semiconductors and insulators without moments, the bulk modulus was typically 6% from the measured one (167 crystals), and the shear modulus 4%, mostly too high (57)."}, "notes": ["The constants are the independent ones, in Voigt's notation, with x along a and y in the plane of a and b.", "The first three moduli are a polycrystal's, as Hill's means of Reuss's and Voigt's bounds, and they give the sound speeds and the Debye temperature. The hydrostatic bulk modulus is a single crystal's, in the limit of zero pressure. The minimum conductivity is Cahill's estimate of what vibrations alone would carry in the same solid fully disordered, at high temperature, and isn't the crystal's.", "An elastically stable crystal can still have unstable vibrations.", "The remaining notes are on the crystal's structure and ground state.", "The gap in r²SCAN is typically 20 to 30% too narrow, by our tests."], "structure": {"cell": {"a": 9.814, "b": 12.214, "c": 7.627, "beta": 104.12}, "sites": [["Na", "2a", 0, 0, 0], ["Na", "2a", 0, 0.3001, 0], ["Na", "4c", 0.12, 0.1569, 0.3839], ["Na", "4c", 0.2244, 0.4468, 0.4306], ["P", "4c", 0.1386, 0.5338, 0.8076], ["P", "4c", 0.1451, 0.7758, 0.8291], ["P", "4c", 0.2293, 0.1463, 0.8431], ["O", "2b", 0, 0.3017, 0.5], ["O", "2b", 0, 0.9911, 0.5], ["O", "4c", 0.0186, 0.4523, 0.7657], ["O", "4c", 0.032, 0.8619, 0.792], ["O", "4c", 0.0787, 0.1488, 0.8541], ["O", "4c", 0.224, 0.2937, 0.2368], ["O", "4c", 0.2355, 0.6353, 0.3368], ["O", "4c", 0.2363, 0.0143, 0.2687], ["N", "4c", 0.0708, 0.6575, 0.7418], ["N", "4c", 0.192, 0.7593, 0.0551], ["N", "4c", 0.1916, 0.5385, 0.0345], ["H", "4c", 0.0101, 0.9427, 0.6059], ["H", "4c", 0.0226, 0.3506, 0.6052], ["H", "4c", 0.0368, 0.6585, 0.2972], ["H", "4c", 0.1246, 0.7958, 0.1207], ["H", "4c", 0.1168, 0.507, 0.0929]], "relaxed_in": "r²SCAN", "starting_structure": "a measured one from the Crystallography Open Database"}, "values": {"bulk_modulus_GPa": 40.4, "shear_modulus_GPa": 21.5, "young_modulus_GPa": 54.7, "poisson_ratio": 0.27, "elastically_stable": true, "elastic_constants_GPa": {"C11": 76.1, "C12": 25.2, "C13": 21.5, "C22": 63.6, "C23": 25.3, "C33": 81.7, "C44": 22.2, "C55": 18.9, "C66": 18.8, "C15": -3.1, "C25": 3.6, "C35": 4.7, "C46": -1.3}, "density_g_per_cm3": 2.4, "hydrostatic_bulk_modulus_GPa": 40.2, "bulk_modulus_bounds_GPa": [40.2, 40.6], "shear_modulus_bounds_GPa": [21.0, 21.9], "universal_anisotropy_index": 0.24, "bulk_over_shear_modulus": 1.88, "young_moduli_along_x_y_z_GPa": [62.9, 50.3, 68.8], "linear_compressibilities_along_x_y_z_per_TPa": [7.7, 9.91, 7.28], "longitudinal_sound_speed_km_per_s": 5.36, "transverse_sound_speed_km_per_s": 2.99, "mean_sound_speed_km_per_s": 3.33, "debye_temperature_K": 452, "minimum_lattice_thermal_conductivity_W_per_m_K": 1.3}, "ground_state": {"method": "r²SCAN", "program": "dft", "energy_above_hull_meV_per_atom": 27, "magnetic_order": "none"}, "run_times": {"this_property": ["r²SCAN relaxation in a fixed cell for the elastic constants, 9 runs (42 atoms, 48 k-points): from 17 s (4 steps) to 2.5 min (6 steps) on 16 vCPUs, summing to 12 min."]}}